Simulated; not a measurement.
{"formula": "Cs2KCa2Br7", "space_group": "I4/mmm", "property": "effective masses", "method": {"name": "r²SCAN+rVV10 without spin–orbit coupling or phonons, as the bare bands' conductivity masses, averaged over each edge's carriers at 300 K", "program": "The DFT code and BoltzTraP2 26.3.1", "known_error": "We have no test on bands as narrow as its holes', whose masses depend strongly on the functional, and whose real carriers often hop as small polarons, while in our tests the electrons' masses of 12 semiconductors were 8% off HSE06's."}, "notes": ["A carrier's mass is the harmonic mean over directions.", "The distance to the next band is the least at one k-point, among the states within 0.1 eV of the edge.", "Coordinates of k are in the reciprocal axes of the conventional cell.", "The remaining notes are on the crystal's structure and ground state.", "The gap of a halide in r²SCAN+rVV10 is typically 25 to 35% too narrow, by our tests."], "values": {"electron_mass_mₑ": 0.39, "electron_masses_by_direction_mₑ": {"in the ab plane": 0.38, "along c": 0.41}, "electron_density_of_states_mass_mₑ": 0.38, "effective_density_of_conduction_states_at_300_K_per_cm3": 6e+18, "conduction_bottom_at": "Γ", "distance_to_the_next_conduction_band_eV": 0.31, "hole_mass_mₑ": 4.8, "hole_masses_by_direction_mₑ": {"in the ab plane": 3.4, "along c": 20}, "hole_density_of_states_mass_mₑ": 9.9, "effective_density_of_valence_states_at_300_K_per_cm3": 7.8e+20, "valence_top_at": "zone-boundary point k = (0.5, 0.5, 0)", "distance_to_the_next_valence_band_eV": 0.0}, "structure": {"cell": {"a": 5.615, "c": 28.879}, "sites": [["Cs", "4e", 0, 0, 0.1805], ["K", "2a", 0, 0, 0], ["Ca", "4e", 0, 0, 0.4016], ["Br", "2b", 0, 0, 0.5], ["Br", "4e", 0, 0, 0.3035], ["Br", "8g", 0, 0.5, 0.0924]], "relaxed_in": "r²SCAN+rVV10", "starting_structure": "a calculated one from the Alexandria database"}, "ground_state": {"method": "r²SCAN+rVV10", "program": "dft", "energy_above_hull_meV_per_atom": 43, "magnetic_order": "none"}, "run_times": {"this_property": ["r²SCAN+rVV10 single point with band energies, 2 runs (12 atoms, 25 k-points): 19 s (bands at 21 k-points) and 22 s (bands at 22 k-points) on 4 vCPUs (Intel Xeon).", "r²SCAN+rVV10 single point with band energies, 4 runs (12 atoms, 25 k-points): from 14 s (bands at 124 k-points) to 36 s (bands at 320 k-points) on 16 vCPUs (Intel Xeon), summing to 94 s.", "BoltzTraP2, band interpolation and Boltzmann transport (12 atoms, 10 bands, 282 irreducible k-points): 10 s on 4 vCPUs (AMD EPYC).", "Together these used 28 vCPU-minutes."]}}